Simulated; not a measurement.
{"formula": "Hf2Cr2Si2C", "space_group": "C2/m", "property": "electric field gradients and quadrupole couplings", "method": {"name": "r²SCAN", "program": "dft", "known_error": "In our tests on 74 crystals, none a known magnet or with a U, 83 quadrupole couplings lay typically 10% from the measured ones, but small ones can be far off, and in four salts with nearly degenerate d orbitals Fe's Mössbauer splittings were mostly 1.6 to 3 times too large."}, "notes": ["The gradients are for atoms at rest. Vzz is the tensor's principal value of largest size. A coupling is the size of eQVzz/h, for the isotope's tabulated quadrupole moment Q (Stone, IAEA, INDC(NDS)-0833, 2021).", "Spin–orbit coupling is left out, which can move the gradients at and beside Hf. In our tests it moved some heavy elements' by next to nothing, and Bi's in Bi₂Se₃ by over half.", "The gradients are those of the magnetic state, whose order, uneven filling of the orbitals or slight distortion can give a site a gradient or an asymmetry that the structure's symmetry forbids. Where it makes a site's atoms differ, the largest is given. An NQR line leaves out the hyperfine field of that order, which would split it.", "The remaining notes are on the crystal's structure and ground state.", "r²SCAN puts the magnetic metals Cr, Fe and Co too low in energy beside many of their compounds, so one that has been made can seem unstable, most of all where that element is among its competing phases.", "r²SCAN can give a metal moments that are too large, or that the real one lacks, and can choose the wrong order."], "caution": "Some of these results are doubtful; see the notes after them.", "values": {"sites": {"Hf": {"Vzz_1e21_V_per_m2": 4.86, "asymmetry": 0.99, "isotope": "177Hf", "quadrupole_coupling_size_MHz": 396, "highest_NQR_line_MHz": 75.9}, "Cr": {"Vzz_1e21_V_per_m2": -3.97, "asymmetry": 0.89, "Vzz_axis": "along a", "isotope": "53Cr", "quadrupole_coupling_size_MHz": 14.4, "highest_NQR_line_MHz": 8.09}, "Si": {"Vzz_1e21_V_per_m2": 2.81, "asymmetry": 0.33}, "C": {"Vzz_1e21_V_per_m2": -2.61, "asymmetry": 0.35}}}, "structure": {"cell": {"a": 10.219, "b": 3.577, "c": 6.506, "beta": 124.43}, "sites": [["Hf", "4i", 0.4315, 0, 0.7098], ["Cr", "4i", 0.2091, 0, 0.0881], ["Si", "4i", 0.1382, 0, 0.6622], ["C", "2a", 0, 0, 0]], "relaxed_in": "r²SCAN", "starting_structure": "a calculated one from the Alexandria database"}, "ground_state": {"method": "r²SCAN", "program": "dft", "energy_above_hull_meV_per_atom": 125, "magnetic_order": "antiferromagnetic"}, "notes_on_the_results": {"notes": ["By Löwdin's projections, Cr's d orbitals hold 5.24 electrons, and dxy + dx²−y² − (dxz + dyz)/2 − dz² is +0.10, with z along the axis of Vzz. These counts move charge from anions to cations, so they compare only between sites with like neighbours, and to about 0.03 electron. A positive imbalance makes Vzz more positive, but uneven p orbitals, which aren't counted, often outweigh it.", "At Hf, Si and C, a coarser mesh of k-points may change the gradient by up to a quarter, or by 0.04 × 10²¹ V/m² where it is small.", "Where the asymmetry is near 1, Vzz's sign and axis say little."]}, "run_times": {"this_property": ["r²SCAN single point with electric field gradients, 2 runs (7 atoms, spin-polarised): 2.4 min (1,920 k-points) and 6.5 min (4,320 k-points) on 16 vCPUs (Intel Xeon).", "r²SCAN single point (7 atoms, 980 k-points, spin-polarised): 2.0 min on 16 vCPUs (Intel Xeon).", "Together these used 2.9 vCPU-hours."]}}